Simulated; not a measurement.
{"material": "amorphous SiO₂/largely crystalline HfO₂ with an oxide layer of 50% Ba and 50% In, at 3.6×10¹⁴ cations/cm²", "family": "thinner and thicker dipole layers between amorphous silica and largely crystalline hafnia", "design": {"dopant": "Ba", "codopant": "In", "share": 50, "cations": 4}, "added_cations_1e14_per_cm2": {"Ba": 1.81, "In": 1.81}, "method": "Learned potentials made this structure. NEP89 quenched the two films, and PET-MAD relaxed them, and then, with every mass set to 25 u, melted the middle of the stack at 5000 K, held it at 3200 K for 4.5 ps, cooled it to 1400 K in 9 ps and then to 100 K, and relaxed it. r²SCAN at 500 eV (PAW, Γ point, dipole correction) then relaxed it for up to 12 steps, towards 0.12 eV/Å. Atoms tagged 0 stayed where the potentials put them, and those tagged 2 moved as one body. The undoped stacks' and crystalline oxides' values were calculated beforehand in the DFT code, with the same PAW files. A threshold shift is the vacuum step of a blank, which is the same stack with a layer of HfO₂, less this stack's. The blank's layer has as many cations as this one. What HSE06 adds to the blank is taken from a blank with eight. No cell was tested for whether bonds still join the silica to the hafnia.", "check_against_measurements": "At this dose the method failed its check. With La, Al and Y, mean shifts from the blank were 0.165 V off, where predicting no shift gives 0.166, though the three came out in the measured order. From the stack with no layer, which wasn't the check's zero, they were 0.05 V off. The measured values were interpolated or scaled from other doses, and the other elements and quantities are unchecked at this one. No measured shift was compared for Ba. No measured shift was compared for In.", "limits": "There is no silicon channel, gate metal or fixed charge, and the layer was put at the interface by hand. The potentials have no explicit long-range electrostatics. PET-MAD's energies favour large dipoles more than r²SCAN's do, so it probably exaggerates differences between layers. The slab's free faces can set its gap. The melt's height is fixed by an assumed volume for each oxide, which the added thickness mostly repeats.", "note": "This is one small glass. Its step scatters from glass to glass by 0.6 to 1.2 V, depending on the layer, so only the mean of many is a prediction. A state's shares are as the DFT code divides it among the atoms, and another division would give other shares.", "zero_of_the_shifts": "The blank only adds HfO₂ to HfO₂, which should shift nothing, yet its vacuum step lies 0.21 ± 0.05 V from that of the stack with no layer, for an unknown cause. So the zero of these shifts is unsure by about that much, and those from the blank were mostly more negative than the measured ones.", "threshold_shift_of_all_cells_V": {"mean": -0.468, "standard_error": 0.082, "cells": 128, "mean_from_the_stack_with_no_layer": -0.255}, "r2SCAN": {"vacuum_step_hafnia_less_silica_eV": 0.063, "slab_gap_eV": 3.197, "highest_filled_state_shares": {"O": 0.96, "Si": 0.0, "Hf": 0.04, "In": 0.0, "Ba": 0.0}, "lowest_empty_state_shares": {"O": 0.57, "Si": 0.03, "Hf": 0.14, "In": 0.25, "Ba": 0.01}, "threshold_shift_V": -1.931, "largest_force_left_eV_per_angstrom": 0.723, "dopants": {"Ba": {"effective_coordination_number": 4.75, "oxygen_bond_angstrom": 2.666, "share_of_its_oxygens_on_Si": 1.0, "share_of_its_oxygens_on_Hf": 0.12}, "In": {"effective_coordination_number": 4.89, "oxygen_bond_angstrom": 2.136, "share_of_its_oxygens_on_Si": 0.3, "share_of_its_oxygens_on_Hf": 0.8}}, "Si_O_Si_bridges": 42, "oxygens_on_one_Si": 12, "O_O_bonds": 0}, "structure_from_the_learned_potentials": {"cell_angstrom": [10.5, 10.5, 28.0], "elements": "O O O O Si O O Si Si Si O O Si O O O O Si Si O O O O O Si Si O Si O O O O O Si Si Si O Si Si Si Si O O O O O O Si O O O O O O O O O O Si Si Si O O Si O O Si O O O Si O O O Hf O O Hf O O O Hf O O Hf O Hf Hf O O O O Hf Hf Hf O O O Hf Hf O O O O O O O Hf Hf Hf Hf O O Hf Hf O O O O Hf O O Hf Hf O Hf O Hf O O O Hf O O O O O O Hf O O O O O O O O In Ba Ba In O O", "tags": "010010111110011101101110100110101000000001110010011010100001000001101110212112121222212221121112211222222211111112221111121121121212121222221211111111111", "positions_angstrom": [[6.782, 2.084, 7.466], [9.974, 8.27, 10.337], [2.41, 1.189, 8.264], [6.141, 0.869, 5.227], [0.92, 5.741, 12.339], [6.708, 7.78, 6.495], [4.295, 9.455, 12.925], [10.055, 2.042, 10.923], [10.318, 4.976, 9.756], [5.726, 9.988, 13.592], [1.012, 1.453, 10.374], [4.824, 8.987, 5.348], [7.979, 6.825, 6.913], [5.344, 2.638, 11.667], [7.982, 6.489, 13.427], [1.058, 5.509, 10.713], [10.348, 5.186, 8.148], [2.192, 0.618, 9.74], [8.638, 7.432, 9.848], [9.706, 1.882, 7.869], [9.215, 0.799, 10.277], [6.642, 8.653, 13.606], [4.835, 5.944, 9.959], [5.014, 4.557, 7.664], [6.608, 1.614, 11.362], [10.426, 5.354, 6.533], [1.465, 5.712, 6.081], [10.206, 3.3, 13.579], [2.13, 9.485, 9.359], [2.702, 5.34, 8.359], [10.002, 3.463, 10.149], [10.083, 3.88, 5.976], [10.341, 2.094, 12.513], [9.359, 0.531, 8.703], [7.016, 2.098, 5.854], [4.957, 0.007, 5.955], [5.346, 5.989, 5.405], [6.513, 0.741, 8.323], [1.21, 9.049, 7.987], [5.143, 7.518, 6.015], [9.977, 2.309, 6.322], [8.911, 8.136, 14.998], [1.142, 9.686, 12.088], [10.229, 4.732, 12.798], [9.336, 6.486, 6.038], [7.905, 10.429, 8.342], [3.461, 0.996, 10.717], [2.366, 6.455, 7.232], [0.948, 1.643, 5.988], [6.43, 0.435, 12.467], [6.153, 0.945, 9.89], [7.331, 5.355, 7.102], [0.427, 7.26, 12.589], [8.602, 1.874, 5.514], [3.818, 3.461, 9.713], [1.222, 7.476, 7.777], [6.362, 3.542, 5.453], [3.753, 7.246, 6.878], [2.174, 0.802, 6.668], [8.139, 8.104, 13.526], [5.979, 4.816, 6.383], [10.334, 9.829, 8.262], [5.356, 10.391, 7.552], [4.13, 4.898, 8.98], [1.809, 9.721, 6.639], [2.188, 5.579, 13.358], [3.829, 2.596, 11.064], [3.577, 0.885, 5.847], [7.88, 2.548, 11.412], [2.946, 3.238, 12.236], [10.449, 8.624, 11.847], [8.545, 7.534, 8.233], [7.432, 5.514, 20.947], [4.227, 1.994, 16.771], [2.18, 6.633, 21.244], [2.108, 6.92, 19.027], [9.903, 2.333, 17.041], [9.182, 1.381, 21.245], [0.952, 3.334, 14.61], [7.43, 8.04, 20.755], [6.888, 6.862, 16.887], [3.93, 4.049, 22.344], [3.922, 2.792, 20.76], [5.681, 8.005, 22.706], [2.18, 1.384, 21.245], [0.88, 6.846, 16.458], [5.682, 6.631, 21.238], [3.93, 9.298, 22.341], [2.183, 5.199, 22.773], [8.794, 3.206, 14.324], [6.752, 4.478, 15.72], [0.427, 8.039, 20.757], [7.564, 7.866, 18.518], [0.043, 8.716, 15.946], [4.042, 2.676, 18.608], [5.684, 5.197, 22.767], [0.429, 2.79, 20.762], [4.16, 9.632, 17.814], [2.494, 10.033, 13.526], [5.682, 1.382, 21.243], [9.181, 2.754, 22.715], [2.178, 8.006, 22.713], [5.681, 10.446, 22.77], [2.182, 10.448, 22.771], [3.93, 0.267, 20.951], [7.43, 2.79, 20.759], [7.126, 9.735, 17.894], [8.352, 3.254, 16.206], [5.489, 0.46, 17.081], [0.488, 2.522, 18.695], [3.872, 7.9, 18.58], [1.909, 8.683, 14.858], [9.326, 5.002, 16.785], [0.43, 9.295, 22.342], [7.431, 9.294, 22.34], [9.182, 10.444, 22.772], [3.932, 7.005, 16.711], [9.412, 1.198, 19.16], [5.662, 7.138, 19.07], [8.869, 0.353, 17.466], [9.107, 6.597, 19.102], [7.432, 0.265, 20.953], [2.836, 3.274, 14.204], [5.261, 5.433, 16.694], [9.18, 8.003, 22.71], [0.372, 6.095, 18.247], [1.135, 4.321, 18.34], [7.432, 4.048, 22.34], [4.82, 4.458, 18.256], [9.18, 5.197, 22.769], [2.837, 1.288, 14.2], [0.432, 4.046, 22.346], [5.496, 1.445, 19.016], [5.68, 2.757, 22.711], [5.522, 0.012, 15.074], [0.432, 0.263, 20.952], [0.433, 5.512, 20.953], [2.18, 2.756, 22.717], [9.183, 6.631, 21.24], [3.922, 8.042, 20.757], [10.222, 0.091, 15.967], [3.93, 5.516, 20.952], [7.373, 1.549, 16.717], [9.082, 9.046, 12.621], [9.489, 8.748, 17.66], [9.004, 5.853, 10.204], [2.225, 1.684, 19.013], [8.218, 6.109, 15.476], [4.986, 8.51, 10.274], [6.912, 4.984, 11.602], [2.541, 6.557, 15.202], [3.796, 4.737, 15.323], [7.291, 7.73, 10.624]]}, "structure_after_r2SCAN": {"cell_angstrom": [10.5, 10.5, 28.0], "elements": "O O O O Si O O Si Si Si O O Si O O O O Si Si O O O O O Si Si O Si O O O O O Si Si Si O Si Si Si Si O O O O O O Si O O O O O O O O O O Si Si Si O O Si O O Si O O O Si O O O Hf O O Hf O O O Hf O O Hf O Hf Hf O O O O Hf Hf Hf O O O Hf Hf O O O O O O O Hf Hf Hf Hf O O Hf Hf O O O O Hf O O Hf Hf O Hf O Hf O O O Hf O O O O O O Hf O O O O O O O O In Ba Ba In O O", "tags": "010010111110011101101110100110101000000001110010011010100001000001101110212112121222212221121112211222222211111112221111121121121212121222221211111111111", "positions_angstrom": [[6.782, 2.084, 7.466], [9.753, 8.384, 10.316], [2.41, 1.189, 8.264], [6.141, 0.869, 5.227], [0.837, 5.901, 12.255], [6.708, 7.78, 6.495], [4.06, 9.336, 12.763], [9.941, 2.082, 10.972], [10.226, 5.008, 9.751], [5.438, 9.908, 13.475], [0.956, 1.572, 10.351], [4.824, 8.987, 5.348], [7.979, 6.825, 6.913], [5.383, 2.602, 11.654], [7.627, 6.417, 13.28], [0.967, 5.608, 10.64], [10.348, 5.186, 8.148], [2.129, 0.685, 9.763], [8.498, 7.458, 9.842], [9.706, 1.882, 7.869], [9.239, 0.765, 10.278], [6.37, 8.607, 13.739], [4.848, 5.987, 9.883], [5.014, 4.557, 7.664], [6.575, 1.517, 11.359], [10.426, 5.354, 6.533], [1.465, 5.712, 6.081], [10.225, 3.388, 13.607], [2.089, 9.527, 9.38], [2.702, 5.34, 8.359], [9.864, 3.512, 10.184], [10.083, 3.88, 5.976], [10.341, 2.168, 12.546], [9.359, 0.531, 8.703], [7.016, 2.098, 5.854], [4.957, 0.007, 5.955], [5.346, 5.989, 5.405], [6.513, 0.741, 8.323], [1.21, 9.049, 7.987], [5.143, 7.518, 6.015], [9.977, 2.309, 6.322], [8.685, 7.888, 14.89], [0.817, 9.739, 12.072], [10.277, 4.798, 12.812], [9.336, 6.486, 6.038], [7.905, 10.429, 8.342], [3.398, 1.05, 10.737], [2.366, 6.455, 7.232], [0.948, 1.643, 5.988], [6.263, 0.277, 12.368], [6.118, 0.933, 9.864], [7.331, 5.355, 7.102], [0.054, 7.309, 12.54], [8.602, 1.874, 5.514], [3.77, 3.558, 9.887], [1.222, 7.476, 7.777], [6.362, 3.542, 5.453], [3.753, 7.246, 6.878], [2.174, 0.802, 6.668], [7.838, 8.018, 13.465], [5.979, 4.816, 6.383], [10.334, 9.829, 8.262], [5.356, 10.391, 7.552], [4.13, 4.898, 8.98], [1.809, 9.721, 6.639], [2.239, 6.0, 13.05], [3.811, 2.606, 11.21], [3.577, 0.885, 5.847], [7.906, 2.374, 11.467], [3.08, 3.072, 12.558], [10.112, 8.699, 11.856], [8.545, 7.534, 8.233], [6.922, 5.446, 20.681], [3.604, 2.018, 16.422], [1.67, 6.565, 20.978], [1.635, 6.856, 18.773], [9.546, 2.109, 16.724], [8.672, 1.313, 20.979], [0.951, 3.439, 14.672], [6.92, 7.972, 20.489], [6.605, 6.833, 16.647], [3.42, 3.981, 22.078], [3.412, 2.724, 20.495], [5.17, 7.937, 22.441], [1.67, 1.316, 20.979], [0.392, 6.628, 16.29], [5.172, 6.563, 20.973], [3.419, 9.23, 22.076], [1.673, 5.131, 22.508], [8.742, 3.376, 14.248], [6.398, 4.401, 15.601], [-0.083, 7.971, 20.492], [7.146, 7.835, 18.298], [-0.307, 8.629, 15.883], [3.472, 2.675, 18.368], [5.173, 5.129, 22.501], [-0.082, 2.722, 20.497], [3.742, 9.586, 17.569], [2.213, 9.751, 13.484], [5.171, 1.314, 20.978], [8.671, 2.686, 22.449], [1.668, 7.938, 22.447], [5.17, 10.378, 22.504], [1.671, 10.38, 22.505], [3.42, 0.199, 20.686], [6.92, 2.722, 20.494], [6.613, 9.685, 17.605], [7.983, 3.155, 16.033], [5.033, 0.411, 16.88], [0.013, 2.41, 18.434], [3.402, 7.856, 18.35], [1.546, 8.553, 14.89], [8.921, 4.804, 16.81], [-0.08, 9.227, 22.076], [6.921, 9.226, 22.074], [8.671, 10.376, 22.506], [3.558, 6.965, 16.537], [8.881, 1.165, 18.893], [5.194, 7.015, 18.761], [8.387, 0.264, 17.194], [8.648, 6.537, 18.858], [6.921, 0.197, 20.687], [2.83, 2.849, 14.565], [4.954, 5.461, 16.632], [8.67, 7.935, 22.444], [-0.073, 5.887, 18.072], [0.854, 4.162, 18.164], [6.922, 3.98, 22.074], [4.396, 4.356, 18.089], [8.669, 5.129, 22.503], [2.29, 0.932, 14.259], [-0.079, 3.978, 22.081], [4.93, 1.444, 18.704], [5.169, 2.689, 22.446], [5.067, 0.09, 14.864], [-0.079, 0.195, 20.686], [-0.078, 5.444, 20.688], [1.669, 2.688, 22.451], [8.672, 6.563, 20.974], [3.412, 7.974, 20.492], [9.597, -0.108, 15.598], [3.42, 5.448, 20.686], [6.902, 1.502, 16.483], [8.714, 9.072, 12.6], [9.054, 8.767, 17.558], [8.914, 5.89, 10.173], [1.715, 1.536, 18.759], [7.961, 5.924, 15.329], [4.805, 8.523, 10.221], [6.827, 4.907, 11.422], [2.148, 6.351, 15.118], [3.52, 4.678, 15.315], [7.118, 7.716, 10.561]]}, "run_times": ["melt and quench of 2 cells with the learned potential PET-MAD, 64 runs (153 atoms): 2,117 to 4,718 s each on 4 vCPUs (AMD EPYC, Intel Xeon).", "r²SCAN relaxation, 128 runs (153 atoms): 93 to 873 s each on 16 vCPUs (AMD EPYC, Intel Xeon).", "HSE06 single point, 4 runs (153 atoms): 339 to 853 s each on 16 vCPUs (AMD EPYC, Intel Xeon)."]}